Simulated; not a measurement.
{"formula": "K2SnF8", "space_group": "C2/m", "property": "Bader charges", "method": {"name": "r²SCAN, with Bader's analysis of the density", "program": "our DFT code", "known_error": "In our tests on over 100 crystals, our DFT code's and VASP's mean charges of an element differed by 0.01 e in the median, and by about 0.3 e at most, in perchlorates, where our DFT code's match a calculation with all the electrons."}, "notes": ["Sites are numbered by element in the order of the structure's list, and are given only where an element's atoms differ by 0.05 e or more.", "A Bader charge is not an oxidation state: in a salt it's usually smaller, and in an alloy it also counts how the atoms share the space.", "Our own script averages the atoms' charges, and gives any maximum of the density on a bond between two like atoms of a non-metal or metalloid to those atoms.", "The values leave out spin–orbit coupling.", "The remaining notes are on the crystal's structure and ground state.", "The gap of a halide in r²SCAN is typically 25 to 35% too narrow, by our tests."], "caution": "The crystal's structure or ground state is in some doubt; see the notes after the results.", "structure": {"cell": {"a": 12.282, "b": 6.039, "c": 6.638, "beta": 129.39}, "sites": [["K", "4i", 0.248, 0, 0.7369], ["Sn", "2a", 0, 0, 0], ["F", "4i", 0.1694, 0, 0.0233], ["F", "4i", 0.4274, 0, 0.3919], ["F", "8j", 0.0878, 0.2276, 0.2737]], "relaxed_in": "r²SCAN", "starting_structure": "a calculated one from the Alexandria database"}, "values": {"mean_charges_e": {"K": 0.92, "Sn": 2.82, "F": -0.58}, "charges_of_unlike_sites_e": {"F1": -0.77, "F2": -0.02, "F3": -0.77}, "mean_basin_volumes_Å3": {"K": 21.1, "Sn": 9.2, "F": 16.7}}, "ground_state": {"method": "r²SCAN", "program": "our DFT code", "energy_above_hull_meV_per_atom": 22, "magnetic_order": "none"}, "notes_on_the_results": {"notes": ["The basins leave out 3% of the cell, where the density is under 0.001 electrons per bohr³.", "The remaining notes are on the crystal's structure and ground state.", "The crystal's relaxation moved far from the starting structure."]}, "run_times": {"this_property": ["Our DFT code, r²SCAN single point with Bader charges (11 atoms, 6×6×6 k-mesh): 19 s on 4 vCPUs (AMD EPYC)."]}}